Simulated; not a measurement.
{"material": "amorphous Sb₅₅Ga₁₁Se₁₈Te₁₆", "nominal_atomic_percent": {"Ga": 11.0, "Sb": 55.0, "Se": 18.0, "Te": 16.0}, "how_its_cells_were_made": "A learned potential (a NEP) cooled 6 melts of about 100 atoms (starting temperature 1200 K) at 0.7 to 2.1 K/ps, under 0.3 GPa, and another, PET-MAD, annealed them. VASP, in r²SCAN+rVV10 without spin, then relaxed each glass's atoms and volume at 0 K. The melts were cooled under a load, which was chosen to bring six trial glasses near their measured densities. So fast a quench leaves more disorder than a real glass has, and the composition may really crystallise or unmix.", "cell": "Number 2 of 6. One cell's values scatter about the glass's.", "atoms_in_the_cell": {"Ga": 11, "Sb": 55, "Se": 18, "Te": 16}, "structure": {"method": "A learned potential's quench, last relaxed in r²SCAN+rVV10 by our DFT code.", "cubic_cell_side_angstrom": 14.694, "positions_angstrom": {"Ga": [[12.4, 2.58, 1.93], [1.61, 6.53, 13.67], [5.32, 8.15, 14.6], [11.98, 13.2, 7.25], [4.23, 14.14, 6.44], [5.12, 12.44, 3.85], [8.31, 9.55, 1.75], [2.1, 11.42, 4.4], [1.16, 12.54, 7.92], [8.62, 7.07, 12.92], [5.19, 8.56, 3.59]], "Sb": [[5.63, 6.74, 9.01], [12.07, 5.2, 1.56], [11.49, 1.83, 4.29], [2.39, 13.27, 0.73], [11.08, 8.45, 7.02], [6.51, 3.22, 12.11], [10.85, 8.18, 4.21], [12.07, 6.51, 10.34], [0.64, 0.2, 13.9], [2.69, 2.67, 13.66], [5.7, 1.62, 5.87], [13.87, 3.15, 11.99], [9.02, 13.72, 10.7], [2.19, 14.02, 11.56], [13.44, 8.55, 1.07], [6.03, 3.32, 1.54], [6.28, 13.64, 9.82], [7.45, 9.06, 9.23], [14.11, 9.32, 6.77], [1.69, 9.97, 12.57], [3.64, 12.05, 13.05], [7.75, 1.92, 14.41], [8.82, 6.17, 4.47], [11.36, 10.05, 14.44], [2.41, 4.43, 2.97], [3.84, 1.34, 1.21], [1.76, 7.2, 3.65], [10.61, 4.44, 6.02], [14.28, 8.96, 9.64], [0.01, 4.37, 9.46], [5.76, 10.95, 10.79], [4.84, 4.63, 14.01], [0.44, 1.54, 8.52], [10.02, 6.1, 8.33], [2.93, 4.48, 7.34], [7.88, 14.55, 4.95], [11.72, 5.04, 12.88], [10.9, 2.32, 9.53], [12.95, 12.55, 13.92], [9.16, 5.03, 1.81], [2.03, 2.06, 6.17], [9.43, 10.73, 7.45], [12.57, 14.04, 3.35], [0.17, 3.27, 4.43], [4.93, 0.62, 11.82], [0.19, 6.6, 6.02], [5.85, 14.45, 14.39], [0.2, 11.1, 0.76], [12.55, 5.9, 4.45], [2.46, 8.41, 10.22], [11.08, 14.06, 0.85], [4.95, 4.48, 5.3], [6.49, 2.5, 8.51], [7.84, 10.65, 12.74], [7.11, 5.05, 7.22]], "Se": [[2.97, 14.02, 8.44], [9.3, 7.57, 0.58], [4.08, 3.08, 9.24], [5.6, 8.8, 7.42], [10.17, 11.05, 1.8], [3.87, 10.57, 2.87], [8.52, 13.11, 13.23], [6.29, 7.59, 12.49], [9.03, 4.77, 12.36], [2.99, 13.71, 4.34], [13.16, 3.05, 7.69], [5.41, 6.88, 1.91], [14.24, 13.86, 6.67], [3.83, 7.44, 5.25], [2.83, 8.45, 14.54], [9.06, 1.5, 11.33], [11.67, 1.7, 14.55], [6.73, 13.77, 2.72]], "Te": [[2.23, 10.4, 6.8], [10.09, 0.39, 7.67], [0.24, 11.76, 10.28], [10.77, 12.17, 5.15], [12.79, 0.81, 10.97], [7.51, 9.54, 4.21], [6.07, 12.25, 6.28], [11.59, 11.47, 9.19], [2.45, 5.8, 11.32], [6.25, 10.61, 0.4], [0.08, 1.16, 2.45], [10.26, 8.5, 11.37], [8.94, 2.02, 3.22], [14.36, 11.13, 3.54], [13.91, 7.52, 13.16], [0.92, 4.45, 0.49]]}}, "density": {"method": "The volume that VASP's r²SCAN+rVV10 gave after the learned potential's quench.", "known_error": "It was about 4% under the measured density in 32 chalcogenide glasses and films.", "g_per_cm3": 5.72}, "thermal_conductivity": {"method": "Calculated by the harmonic theory of Allen and Feldman, in r²SCAN+rVV10 without spin, by our plane-wave PAW DFT code. That relaxed the cell's atoms again at its volume, to 0.003 eV/Å, and found its force constants by perturbation theory, at 420 eV and Γ. They were interpolated to 4×4×4 wavevectors. The long-ranged forces of the Born charges are left out in this cell, where the filled and empty levels at that k-point, which may be a defect's, lie within 0.5 eV, and the levels there are smeared by 0.05 eV. A mode's diffusivity sums its couplings to the others by the heat flux, and we gave that sum's delta function a Gaussian's standard deviation of 0.32 meV, which is four spacings of the lower half of the modes. The modes have Bose–Einstein statistics, and the structure is frozen at every temperature. Anharmonicity, the long free paths of sound waves, any electrons' heat and a film's interfaces are left out.", "known_error": "It usually reads low, and it failed its check on changes. For about 35 chalcogenide glasses and films at room temperature, it gave a median of about 0.75 of the measured value, and 0.6 to 1.15 for eight in ten. Most bulk selenides read about 0.7, as did Ge₂Sb₂Te₅, the best-measured film, while one laboratory's films and two Te-rich glasses mostly read high. It followed the changes among bulk Ge–Ga–Se glasses, but among like tellurides it did worse than assuming none. Other temperatures are unchecked, and many such glasses soften or crystallise below 600 K.", "at_300_k_w_per_m_k": 0.154, "along_x_y_and_z_at_300_k_w_per_m_k": [0.157, 0.161, 0.145], "by_temperature_w_per_m_k": {"100 K": 0.144, "150 K": 0.15, "200 K": 0.152, "250 K": 0.154, "300 K": 0.154, "400 K": 0.155, "500 K": 0.155, "600 K": 0.155}}, "notes_on_the_results": {"remarks": ["1 of the 6 melts showed Bragg peaks at first, and ended amorphous only when cooled again, faster."]}, "run_times": ["r²SCAN+rVV10 relaxation, perturbation theory and Allen–Feldman sums in our DFT code (100 atoms): 4,117 s on 16 vCPUs (AMD EPYC)."]}